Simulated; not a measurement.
{"formula": "Ni2Sc2O7", "space_group": "Fd-3m", "property": "point defect", "of": {"defect": "C on O's site", "site": ["O", "48f", 0.335, 0.125, 0.125]}, "method": {"name": "r²SCAN supercell at one k-point, searched from several starting structures in PBEsol, corrected for its size, and set against HSE06's band edges", "program": "VASP 6.6.1, with our DFT code for the band edges and the permittivity, and pydefect 0.10.1 for the correction", "known_error": "Twenty-four acceptors' levels were 0.26 eV from measured ones on average, and mostly too deep; formation energies were 0.5 eV off for Schottky and Frenkel pairs, nearly all in halides, and a like calculation of neutral oxygen vacancies was 0.8 eV off."}, "caution": "Some of these results are doubtful; see the notes after them.", "structure": {"origin_choice": 2, "cell": {"a": 9.449}, "sites": [["Ni", "16c", 0, 0, 0], ["Sc", "16d", 0.5, 0.5, 0.5], ["O", "8b", 0.375, 0.375, 0.375], ["O", "48f", 0.335, 0.125, 0.125]], "relaxed_in": "r²SCAN", "starting_structure": "a guess, made by putting other elements into another crystal's structure, and relaxing or resizing it with learned potentials"}, "values": {"host_band_gap_eV": 2.0, "stable_charges": [3, 2], "further_charges_may_be_stable": true, "transition_levels": [{"charges": "+3/+2", "above_valence_band_eV": null, "below_conduction_band_eV": null}], "formation_energy_with_fermi_level_at_valence_band_top_eV": {"+3": 1.98, "+2": null}, "formation_energy_with_fermi_level_in_mid_gap_eV": 4.98, "growth_for_these_energies": {"chemical_potentials_from_elements_at_0_K_eV": {"C": -3.84, "O": -0.34}, "in_equilibrium_with": ["solid Sc₂O₃ from the Materials Project", "solid Ni₃O₄ (structure by analogy)", "solid NiCO₃ from the Materials Project"]}, "unpaired_electrons": {"+3": 1}}, "ground_state": {"method": "r²SCAN", "program": "our DFT code", "energy_above_hull_meV_per_atom": 0, "magnetic_order": "none"}, "notes_on_the_results": {"notes": ["Charges from +4 to −2 were calculated, in a supercell of 88 atoms whose images lie 9.4 Å apart. There, at one mean-value k-point, away from Γ, VASP relaxed 25 defect structures with PBEsol, and then, with r²SCAN, the best at each charge that the defect held. A relaxation stops, often at its first step in the second functional, once it is predicted to gain under 4 meV more in the first or 8 meV in the second, and that gain is counted. One that runs out of steps may have up to 50 meV left. The size correction (after Kumagai and Oba) uses a static permittivity of 22. Of two sites it is on the one that is lowest at a charge of −2, by 4.18 eV in PBEsol. Its other charges were started only there, and on another site its levels may differ.", "Aligned by the mean electrostatic potential, HSE06's valence-band top lies 0.70 eV below r²SCAN's, and its conduction-band bottom 0.39 eV above r²SCAN's, whose gap is 0.91 eV with the supercell's settings. Unless it is said below, a deep level stays put while those edges move, so its depth changes by that edge's shift.", "The level (+3/+2) isn't given: a further electron may well be held like the one before it, but this method can't show how deeply. Whatever that state's energy, the charges +3 and +1 cross 1.86 eV above the valence-band top and 0.15 eV below the conduction-band bottom. It isn't known whether the defect can turn negative.", "At a charge of +1, with one unpaired electron and 67% of the atoms' spin on one Ni, it has 1 O at 1.22 Å and 2 Ni at 1.78 to 1.83 Å, where O had 2 Ni at 1.85 Å and 2 Sc at 2.29 Å (of which 2 Sc are now 2.90 to 2.96 Å away), and lies 0.5 Å off the site, and one O atom has moved 1.3 Å towards the defect's site. At a charge of +3, with one unpaired electron and 63% of the atoms' spin on one Ni, it has 2 O at 1.26 Å and 1 Ni at 1.83 Å, where O had 2 Ni at 1.85 Å and 2 Sc at 2.29 Å (of which 1 Ni is now 3.55 Å away and 2 Sc are now 3.23 Å away), and lies 1.8 Å off the site, and one Ni atom has moved 1.1 Å off its site. At a charge of +4, with two unpaired electrons and 44% of the atoms' spin on one Ni, it has 2 O at 1.26 Å and 1 Ni at 1.87 Å, where O had 2 Ni at 1.85 Å and 2 Sc at 2.29 Å (of which 1 Ni is now 3.71 Å away and 2 Sc are now 3.27 Å away), and lies 1.9 Å off the site, and one Ni atom has moved 1.1 Å off its site.", "By these energies the crystal can't form from O₂ at 1000 K and 1 bar (−1.10 eV for O), so the growth that needs the least of that gas is taken, whether or not it is the best.", "The following capture's numbers are only for information, and aren't settled, since the energy of one of its two charges isn't. At a charge of +4 the defect can capture an electron from the conduction-band bottom, which frees 1.66 eV. The atoms then move, by 2.1 amu^½ Å in mass-weighted distance, and give 0.48 eV to phonons, so the emission peaks at 1.18 eV. Of that relaxation, 0.06 eV is the correction for the cell's size, mostly for the ions' polarisation beyond it. The motion and its forces are only those within the cell. By the forces that set off that motion, the phonons' mean energy is 47 meV, and so the Huang–Rhys factor is 10. That makes the band 0.35 eV wide at half its height in the cold, and 0.42 eV at 300 K. The two states' parabolas cross 0.71 eV up, which is the classical barrier to capture without light. Any error in HSE06's gap passes into these energies.", "These further numbers aren't settled. By r²SCAN's own states, at +4, +3, +2, +1 and 0, (+3/+2) lies 0.16 eV inside the conduction band, and (+1/0) lies 1.88 eV inside the conduction band. A carrier in a wide orbital is counted from its band edge there, and moves with it from r²SCAN to HSE06. The energy of so spread an electron depends on the cell. At its one k-point, the perfect crystal's lowest empty level lies 0.25 eV above the conduction-band bottom.", "At a charge of +4 the last hole lies on the host, is repelled by the defect, and is bound by less than the valence-band top moves from r²SCAN to HSE06, so that charge isn't counted. Whether a charge more positive than +3 is stable isn't known, since that turns on an energy that this method can't give. Whether a charge more negative than +2 is stable isn't known, since that turns on an energy that this method can't give.", "These numbers aren't settled, and are only for information. With the Fermi level at the valence-band top, the formation energy came out at 1.63 eV at a charge of +4, 3.73 eV or less at +2, 5.69 eV at +1 and 7.66 eV or less at 0. A bound isn't a run's energy, but that of the next charge with a weakly bound carrier added. Counted from the valence-band top, the runs put the level (+4/+3) at 0.34 eV.", "No charge more positive than +4 was calculated, though it may reach one, so a level may be missing, and the formation energy too high. Each charge's spin was chosen at a k-point that splits degenerate levels, and in PBEsol unless another came close there, so a higher one may be the true one. Only the nearest neighbours are listed, so longer bonds may be left out. The host's Ni may turn high-spin beside a defect, which wasn't sought, so lower states may have been missed.", "The remaining notes are on the crystal's structure and ground state.", "At its size, the gap in r²SCAN is typically 20 to 40% too narrow, by our tests, and can be under half the real one."]}, "run_times": {"this_property": ["Our DFT code, r²SCAN single point (22 atoms, 4×4×4 k-mesh): 8 s on 4 vCPUs (Intel Xeon).", "Our DFT code, HSE06 single point (22 atoms, 4×4×4 k-mesh): 49 s on 16 vCPUs (Intel Xeon).", "Our DFT code, r²SCAN single point with band energies (22 atoms, 5×5×5 k-mesh, bands at 4 k-points): 10 s on 4 vCPUs (Intel Xeon).", "Our DFT code, r²SCAN DFPT Γ-point phonons, permittivity and Born charges with their ground state (22 atoms, 5×5×5 k-mesh, further k-points of its own for the field's response): 97 s on 16 vCPUs (Intel Xeon).", "pydefect, finite-size charge corrections, 30 runs: 2 to 4 s each on 4 vCPUs, summing to 78 s.", "Its runs, timed or not, include those on the perfect crystal, and any on an element, but not those behind its hull of competing phases."]}}